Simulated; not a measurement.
{"formula": "KBiP4O12", "space_group": "P2_1", "property": "electric field gradients and quadrupole couplings", "method": {"name": "r²SCAN", "program": "dft", "known_error": "In our tests on 74 crystals, 83 quadrupole couplings of various elements lay typically 10% from the measured ones, and within 25% four times in five, though small ones can be far off."}, "notes": ["The gradients are for atoms at rest. Vzz is the tensor's principal value of largest size. A coupling is the size of eQVzz/h, for the isotope's tabulated quadrupole moment Q (Stone, IAEA, INDC(NDS)-0833, 2021, and for Bi arXiv:2503.19488). A site's number counts its element's sites in the structure's order. The gradients are calculated with harder PAW data than usual, which can change the gradients at elements other than Bi by about a tenth.", "Spin–orbit coupling is left out, which can move the gradients at and beside Bi. In our tests it moved some heavy elements' by next to nothing, and Bi's in Bi₂Se₃ by over half.", "The remaining notes are on the crystal's structure and ground state.", "With spin–orbit coupling a gap in r²SCAN is usually too narrow, so it needn't be nearer the real one than the gap without."], "caution": "Some of these results are doubtful; see the notes after them.", "structure": {"cell": {"a": 7.272, "b": 8.462, "c": 7.969, "beta": 91.81}, "sites": [["K", "2a", 0.2334, 0.0031, 0.2801], ["Bi", "2a", 0.2634, 0.3167, 0.7573], ["P", "2a", 0.0653, 0.9461, 0.9012], ["P", "2a", 0.1177, 0.5767, 0.4003], ["P", "2a", 0.4015, 0.7458, 0.899], ["P", "2a", 0.4987, 0.4718, 0.3775], ["O", "2a", 0.034, 0.7313, 0.3503], ["O", "2a", 0.0396, 0.4402, 0.2777], ["O", "2a", 0.0681, 0.4162, 0.9644], ["O", "2a", 0.1042, 0.5219, 0.5763], ["O", "2a", 0.1828, 0.0891, 0.9281], ["O", "2a", 0.189, 0.7923, 0.8768], ["O", "2a", 0.3272, 0.5862, 0.3482], ["O", "2a", 0.3312, 0.0712, 0.6129], ["O", "2a", 0.4243, 0.5887, 0.8198], ["O", "2a", 0.4604, 0.7718, 0.0784], ["O", "2a", 0.4708, 0.3645, 0.5227], ["O", "2a", 0.4886, 0.3765, 0.2049]], "relaxed_in": "r²SCAN", "starting_structure": "a calculated one from the Materials Cloud three-dimensional crystals database, as copied in the data set Massive Atomic Diversity"}, "values": {"sites": {"K": {"Vzz_1e21_V_per_m2": -2.34, "asymmetry": 0.94, "isotope": "39K", "quadrupole_coupling_size_MHz": 3.41, "highest_NQR_line_MHz": 1.94}, "Bi": {"Vzz_1e21_V_per_m2": 4.77, "asymmetry": 0.61, "Vzz_axis": "towards a neighbouring O", "isotope": "209Bi", "quadrupole_coupling_size_MHz": 48.6, "highest_NQR_line_MHz": 7.86}, "P1": {"Vzz_1e21_V_per_m2": -6.65, "asymmetry": 0.51}, "P2": {"Vzz_1e21_V_per_m2": -8.01, "asymmetry": 0.59}, "P3": {"Vzz_1e21_V_per_m2": -8.41, "asymmetry": 0.68}, "P4": {"Vzz_1e21_V_per_m2": -7.03, "asymmetry": 0.47}, "O1": {"Vzz_1e21_V_per_m2": 8.66, "asymmetry": 0.34, "isotope": "17O", "quadrupole_coupling_size_MHz": 5.36, "highest_NQR_line_MHz": 1.57}, "O2": {"Vzz_1e21_V_per_m2": 13.3, "asymmetry": 0.45, "isotope": "17O", "quadrupole_coupling_size_MHz": 8.23, "highest_NQR_line_MHz": 2.38}, "O3": {"Vzz_1e21_V_per_m2": 9.95, "asymmetry": 0.18, "isotope": "17O", "quadrupole_coupling_size_MHz": 6.16, "highest_NQR_line_MHz": 1.83}, "O4": {"Vzz_1e21_V_per_m2": 8.51, "asymmetry": 0.28, "isotope": "17O", "quadrupole_coupling_size_MHz": 5.27, "highest_NQR_line_MHz": 1.56}, "O5": {"Vzz_1e21_V_per_m2": 8.9, "asymmetry": 0.49, "isotope": "17O", "quadrupole_coupling_size_MHz": 5.51, "highest_NQR_line_MHz": 1.58}, "O6": {"Vzz_1e21_V_per_m2": 13.9, "asymmetry": 0.3, "isotope": "17O", "quadrupole_coupling_size_MHz": 8.58, "highest_NQR_line_MHz": 2.53}, "O7": {"Vzz_1e21_V_per_m2": 13.6, "asymmetry": 0.36, "isotope": "17O", "quadrupole_coupling_size_MHz": 8.4, "highest_NQR_line_MHz": 2.46}, "O8": {"Vzz_1e21_V_per_m2": 8.67, "asymmetry": 0.4, "isotope": "17O", "quadrupole_coupling_size_MHz": 5.37, "highest_NQR_line_MHz": 1.56}, "O9": {"Vzz_1e21_V_per_m2": 8.7, "asymmetry": 0.27, "isotope": "17O", "quadrupole_coupling_size_MHz": 5.39, "highest_NQR_line_MHz": 1.59}, "O10": {"Vzz_1e21_V_per_m2": 9.33, "asymmetry": 0.36, "isotope": "17O", "quadrupole_coupling_size_MHz": 5.78, "highest_NQR_line_MHz": 1.69}, "O11": {"Vzz_1e21_V_per_m2": 8.56, "asymmetry": 0.19, "isotope": "17O", "quadrupole_coupling_size_MHz": 5.3, "highest_NQR_line_MHz": 1.58}, "O12": {"Vzz_1e21_V_per_m2": 14.1, "asymmetry": 0.33, "isotope": "17O", "quadrupole_coupling_size_MHz": 8.72, "highest_NQR_line_MHz": 2.56}}}, "ground_state": {"method": "r²SCAN", "program": "dft", "energy_above_hull_meV_per_atom": 0, "magnetic_order": "none"}, "notes_on_the_results": {"notes": ["By Löwdin's projections, Bi's p orbital along the axis of Vzz holds 0.42 electrons, and the two across it 0.44 each on average. These counts move charge from anions to cations, so they compare only between sites with like neighbours, and to about 0.03 electron. In our tests an imbalance of under 0.2 electron followed the gradient poorly.", "Where the asymmetry is near 1, Vzz's sign and axis say little.", "The remaining notes are on the crystal's structure and ground state.", "Without spin–orbit coupling, a wide gap in r²SCAN of an oxide of Bi is typically within about 10% of the measured edge of absorption."]}, "run_times": {"this_property": ["r²SCAN single point with electric field gradients (36 atoms, 90 k-points, 800 eV cutoff): 70 s on 16 vCPUs (AMD EPYC).", "r²SCAN single point (36 atoms, 90 k-points): 38 s on 16 vCPUs (AMD EPYC).", "Together these used 29 vCPU-minutes."]}}